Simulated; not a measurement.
{"formula": "Pr2NiO4", "space_group": "Cmce", "property": "orbital make-up of the electronic states", "method": {"name": "r²SCAN+U (U = 2.4 eV on Ni), with Löwdin's projections of the states", "program": "our DFT code", "known_error": "In our tests on eleven compounds of Cr to Ni, VASP's U, which acts on other orbitals than our DFT code's, gave the d states 1 to 9 points more of the valence edge, in one made the lowest empty state another band's, and moved the d states' centre up by up to 0.4 eV and the anion's p down by up to 0.6 in the five where those were compared, while another choice of orbitals often changes a share by 10 to 60% of itself."}, "notes": ["Our DFT code projects the states on free atoms' orbitals, made orthogonal by Löwdin's method, and our own script averages over energy, so counts and shares are approximate.", "A shell's centre is the mean energy of the middle 80% of its filled states, over all its element's atoms, and its marks are the means around their 10% and 90% points. Its count includes its share of the bonds, so a formally empty shell has one too.", "What a shell has below the lowest energy that is counted, as in the 2s bands of N, O and F, is left out, so its count can be short.", "Energies are from the valence-band top, and states are counted down to −12 eV. A shell may have gaps between its marks, so its centre is a mean and needn't be a level. Weight in a distant band can pull a mark far out, and the centre too.", "The U lowers the filled states of the shell that it acts on and raises the empty ones, so these figures depend on its size.", "The shares of the highest filled and the lowest empty state are means over any states that are degenerate with them. Those within 0.3 eV can differ, since a flatter band nearby can outweigh that state.", "The rest of the states lies in shells that aren't named, such as most elements' outer s, or in no orbital, as between the atoms. Most metals' empty p shells aren't projected on, so their neighbours' counts and shares take in part of that weight.", "The d shell of Pr is wide enough to take in part of the neighbours' states, so its weight in the filled states can be too high.", "The remaining notes are on the crystal's structure and ground state.", "Pr is calculated as trivalent, with its 4f electrons held in the core, so their moment and levels are left out. Its PAW file is pslibrary's, regenerated with an added f projector that was set by agreement with VASP.", "Pr's filled 4f level can really lie above the anions' bands, and narrow the gap greatly.", "In our tests on oxides of divalent Mn or Ni, the gap in r²SCAN with a U was mostly too narrow, by up to 1.8 eV.", "r²SCAN+U can choose the wrong magnetic order, or give one to a crystal that really has none."], "values": {"filled_shells": {"Pr 5d": {"electrons_per_atom": 1.3, "centre_eV": -3.56, "lower_mark_eV": -5.2, "upper_mark_eV": -1.9}, "Ni 3d": {"electrons_per_atom": 8.2, "centre_eV": -2.92, "lower_mark_eV": -5.5, "upper_mark_eV": -0.9}, "O 2p": {"electrons_per_atom": 5.0, "centre_eV": -3.07, "lower_mark_eV": -5.2, "upper_mark_eV": -1.3}}, "shares_within_0.3_eV_of_the_valence_band_top_percent": {"O 2p": 62, "Ni 3d": 34, "Pr 5d": 1, "the rest": 4}, "shares_within_0.3_eV_of_the_conduction_band_bottom_percent": {"Pr 5d": 84, "O 2p": 8, "the rest": 7}, "shares_of_the_highest_filled_state_percent": {"O 2p": 67, "Ni 3d": 30, "the rest": 3}, "shares_of_the_lowest_empty_state_percent": {"Pr 5d": 83, "O 2p": 11, "the rest": 7}}, "structure": {"cell": {"a": 5.401, "b": 12.328, "c": 5.614}, "sites": [["Pr", "8f", 0, 0.1362, 0.4849], ["Ni", "4a", 0, 0, 0], ["O", "8e", 0.25, 0.4849, 0.25], ["O", "8f", 0, 0.1775, 0.0576]], "relaxed_in": "r²SCAN+U (U = 2.4 eV on Ni)", "starting_structure": "a measured one from the Crystallography Open Database"}, "ground_state": {"method": "r²SCAN+U", "program": "our DFT code", "energy_above_hull_meV_per_atom": 11, "magnetic_order_without_4f_moments": "antiferromagnetic"}, "run_times": {"this_property": ["Our DFT code, r²SCAN+U single point with density of states (14 atoms, 5×5×5 k-mesh, 1,210-point k-mesh for the density of states, spin-polarised): 71 s on 16 vCPUs (AMD EPYC)."]}}